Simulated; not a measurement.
{"formula": "Rb3Tl2InCl6", "space_group": "C2/m", "property": "orbital make-up of the electronic states", "method": {"name": "r²SCAN+rVV10, with Löwdin's projections of the states", "program": "our DFT code", "known_error": "In our tests on 61 crystals, our DFT code and VASP agreed within 0.05 eV on a centre and 1 point on a share nine times in ten, but another choice of orbitals often changes a share by 10 to 60% of itself, and typically moves a centre by 0.1 eV, or by 0.3 for an early metal's d and 0.7 for a metal's p."}, "notes": ["Our DFT code projects the states on free atoms' orbitals, made orthogonal by Löwdin's method, and our own script averages over energy, so counts and shares are approximate.", "A shell's centre is the mean energy of the middle 80% of its filled states, over all its element's atoms, and its marks are the means around their 10% and 90% points. Its count includes its share of the bonds, so a formally empty shell has one too.", "Energies are from the valence-band top, and states are counted down to −17 eV. A shell may have gaps between its marks, so its centre is a mean and needn't be a level. Weight in a distant band can pull a mark far out, and the centre too.", "The shares of the highest filled and the lowest empty state are means over any states that are degenerate with them. Those within 0.3 eV can differ, since a flatter band nearby can outweigh that state.", "The rest of the states lies in shells that aren't named, such as most elements' outer s, or in no orbital, as between the atoms. Most metals' empty p shells aren't projected on, so their neighbours' counts and shares take in part of that weight.", "These states are calculated without spin–orbit coupling, which would split In 5p, Rb 4p and Tl 6p.", "The remaining notes are on the crystal's structure and ground state.", "Without spin–orbit coupling, the gap in r²SCAN+rVV10 of a halide of Tl or Pb is typically about 10% too narrow.", "With spin–orbit coupling a gap in r²SCAN+rVV10 is usually too narrow, so it needn't be nearer the real one than the gap without."], "structure": {"cell": {"a": 19.867, "b": 4.569, "c": 9.11, "beta": 103.04}, "sites": [["Rb", "2a", 0, 0, 0], ["Rb", "4i", 0.3334, 0, 0.666], ["Tl", "4i", 0.3333, 0, 0.1662], ["In", "2c", 0, 0, 0.5], ["Cl", "4i", 0.1654, 0, 0.5861], ["Cl", "4i", 0.1675, 0, 0.0818], ["Cl", "4i", 0.499, 0, 0.2533]], "relaxed_in": "r²SCAN+rVV10", "starting_structure": "a calculated one from the Alexandria database"}, "values": {"filled_shells": {"Rb 4p": {"electrons_per_atom": 6.0, "centre_eV": -9.79, "lower_mark_eV": -9.9, "upper_mark_eV": -9.7}, "Tl 6s": {"electrons_per_atom": 1.9, "centre_eV": -3.6, "lower_mark_eV": -4.7, "upper_mark_eV": -0.8}, "Tl 6p": {"electrons_per_atom": 0.7, "centre_eV": null, "lower_mark_eV": null, "upper_mark_eV": -2.2}, "In 5s": {"electrons_per_atom": 1.9, "centre_eV": -1.92, "lower_mark_eV": -3.8, "upper_mark_eV": 0.0}, "In 5p": {"electrons_per_atom": 0.7, "centre_eV": null, "lower_mark_eV": null, "upper_mark_eV": -2.2}, "Cl 3p": {"electrons_per_atom": 5.6, "centre_eV": -2.14, "lower_mark_eV": -3.1, "upper_mark_eV": -1.3}}, "shares_within_0.3_eV_of_the_valence_band_top_percent": {"In 5s": 48, "Cl 3p": 48, "the rest": 3}, "shares_within_0.3_eV_of_the_conduction_band_bottom_percent": {"Tl 6p": 40, "In 5p": 25, "Cl 3p": 2, "the rest": 33}, "shares_of_the_highest_filled_state_percent": {"In 5s": 51, "Cl 3p": 47, "the rest": 2}, "shares_of_the_lowest_empty_state_percent": {"Tl 6p": 39, "In 5p": 24, "the rest": 37}}, "ground_state": {"method": "r²SCAN+rVV10", "program": "our DFT code", "energy_above_hull_meV_per_atom": 53, "magnetic_order": "none"}, "notes_on_the_results": {"notes": ["Part of Tl 6p lies far down, among the s bands, which pull its lower mark down to −14.4 eV, and can pull its centre too, which comes out at −4.58 eV, so neither is given as a value.", "Part of In 5p lies far down, among the s bands, which pull its lower mark down to −14.4 eV, and can pull its centre too, which comes out at −4.37 eV, so neither is given as a value.", "The highest energy at which Rb 4p holds most of the states is −9.68 eV, and the next band begins 4.95 eV above that."]}, "run_times": {"this_property": ["Our DFT code, r²SCAN+rVV10 single point with density of states (12 atoms, 108 k-points, 1,183-point k-mesh for the density of states): 1.9 min on 16 vCPUs (Intel Xeon)."]}}